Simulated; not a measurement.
{"formula": "Sr2CdBr6", "space_group": "P-3", "property": "effective masses", "method": {"name": "r²SCAN+rVV10 without spin–orbit coupling or phonons, as the bare bands' conductivity masses, averaged over each edge's carriers at 300 K", "program": "The DFT code and BoltzTraP2 26.3.1", "known_error": "We have no test on bands as narrow as its holes', whose masses depend strongly on the functional, and whose real carriers often hop as small polarons, while in our tests the electrons' masses of 12 semiconductors were 8% off HSE06's."}, "notes": ["A carrier's mass is the harmonic mean over directions.", "The distance to the next band is the least at one k-point, among the states within 0.1 eV of the edge.", "The remaining notes are on the crystal's structure and ground state.", "The gap of a halide in r²SCAN+rVV10 is typically 25 to 35% too narrow, by our tests."], "caution": "The crystal's structure or ground state is in some doubt; see the notes after the results.", "values": {"electron_mass_mₑ": 0.44, "electron_masses_by_direction_mₑ": {"in the ab plane": 0.39, "along c": 0.61}, "electron_density_of_states_mass_mₑ": 0.43, "effective_density_of_conduction_states_at_300_K_per_cm3": 7.1e+18, "conduction_bottom_at": "Γ", "distance_to_the_next_conduction_band_eV": 1.92, "hole_mass_mₑ": 3.0, "hole_masses_by_direction_mₑ": {"in the ab plane": 3.7, "along c": 2.2}, "hole_density_of_states_mass_mₑ": 5.9, "effective_density_of_valence_states_at_300_K_per_cm3": 3.6e+20, "valence_top_at": "Γ", "distance_to_the_next_valence_band_eV": 0.0}, "structure": {"cell": {"a": 7.63, "c": 5.111}, "sites": [["Sr", "2d", "1/3", "2/3", 0.24], ["Cd", "1a", 0, 0, 0], ["Br", "6g", 0.0877, 0.3656, 0.7513]], "relaxed_in": "r²SCAN+rVV10", "starting_structure": "a calculated one, made by putting other elements into a structure from the Materials Project or the Crystallography Open Database and relaxing it with the learned potential PET-OMat"}, "ground_state": {"method": "r²SCAN+rVV10", "program": "dft", "energy_above_hull_meV_per_atom": 38, "magnetic_order": "none"}, "notes_on_the_results": {"notes": ["The remaining notes are on the crystal's structure and ground state.", "The crystal's relaxation moved far from the starting structure.", "The crystal's strongest bonds, judged by their lengths, formed layers before its relaxation, and now form a three-dimensional network."]}, "run_times": {"this_property": ["r²SCAN+rVV10 single point with band energies, 2 runs (9 atoms, 36 k-points): 9 s (bands at 44 k-points) and 13 s (bands at 27 k-points) on 4 vCPUs (Intel Xeon).", "r²SCAN+rVV10 single point with band energies, 4 runs (9 atoms, 36 k-points): from 12 s (bands at 284 k-points) to 16 s (bands at 320 k-points) on 16 vCPUs (Intel Xeon), summing to 55 s.", "BoltzTraP2, band interpolation and Boltzmann transport (9 atoms, 6 bands, 592 irreducible k-points): 27 s on 4 vCPUs (AMD EPYC).", "Together these used 18 vCPU-minutes."]}}